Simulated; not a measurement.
{"fragment": "TiCpCl2", "formula": "TiC5H5Cl2", "abbreviations": {"Cp": "cyclopentadienyl, C5H5"}, "face": "γ-TiAl(110)", "about": "Part of a network of reactions for the thermal atomic layer deposition of TiAl on itself. The slab was cut from the crystal at rev-vdW-DF2's lattice (a = 2.808, c = 4.064 Å), and is 8.4 Å thick, with its lowest 57% of atoms held and Al outermost. Its indices are those of the usual four-atom cell, whose a is √2 times that one. In rev-vdW-DF2 it had the lowest surface energy, by only 1 to 3%, of 8 endings of 5 low-index faces that aren't polar, each in its smallest cell, at chemical potentials midway between those of the film's equilibria with its two neighbouring solids. In rev-vdW-DF2's tests of this slab with Cl, CO and an adatom, a finer k-mesh than the energies' moved an energy of adsorption by up to 0.02 eV (1.3%), a wider cell (where the site was the same) by 0.02 eV (1.4%), and more held layers by 0.09 eV (6.0%), where the percentages are of those energies' mean size. The film is taken to be this form of the crystal, though it may grow in another, or be amorphous. The clean slab has no moment in rev-vdW-DF2, but r²SCAN+rVV10 has a magnetic state that is 5 meV an atom lower, which isn't used.", "method": "Plane-wave PAW DFT. rev-vdW-DF2 made the structures and vibrations, from starts that learned potentials proposed, and r²SCAN+rVV10, optB88-vdW and RPBE are single points on those structures. optB88-vdW is close kin to rev-vdW-DF2, so their agreement shows little, and RPBE has no dispersion, so it binds large fragments too weakly. A star marks what is adsorbed. Each fragment is alone in its cell on a clean face, where a film that grows is crowded and rough. Energies are electronic, with no zero-point energy unless they say so. The slab is Al48Ti36, with its lowest 48 atoms held, in a cell of 1.37 nm² by 27.5 Å, with a dipole correction. Its k-mesh is 2×2 shifted for structures and 3×3 for energies, which are extrapolated from a Gaussian smearing of 0.2 eV. Each energy had a search for lower electronic states. rev-vdW-DF2's also tested for a magnet, and the other methods have spin only where it found one. Free molecules and solids were relaxed in rev-vdW-DF2 too, in cells and meshes of their own, and each method has one cutoff for them and the slab. Atoms count as bonded within 1.22 times the sum of their covalent radii plus 0.1 Å, and hollows of different stacking aren't told apart. Wavenumbers are with the slab held still, so by the reduced mass the stretch of a bond to one of its atoms is too low, by up to about half where that atom is much the lighter.", "search": "The learned potential PET-MAD relaxed 112 starts, which were made by docking it at random sites. It then tried 96 changes to the lowest. Another learned potential relaxed 144 more starts. DFT relaxed 4 of the proposed structures.", "known_errors": ["Against 9 binding energies of H, O and small molecules on Ru, Rh and Ir, derived from measurements, the mean absolute error was 0.33 eV (29% of the mean size) in rev-vdW-DF2, 0.49 (43%) in r²SCAN+rVV10, 0.33 (29%) in optB88-vdW and 0.29 (25%) in RPBE. In rev-vdW-DF2, all of them were too strong. RPBE's error is mostly that of NH₃ and two alkanes, which it binds too weakly or not at all. In rev-vdW-DF2, 7 differences between them of over 0.2 eV (0.61 on average) were 25% off, and 100% had the right sign. So rev-vdW-DF2 missed our pass mark (0.2 eV and 25%, with differences under 50% off and 85% right in sign). Trends between faces are barely tested. No measured case had a halogen, a precursor or a large ligand, or was on Mo or a compound.", "In all 26 whole reactions that were checked against tabulated enthalpies (of metal halides, carbonyls and RuO₄), all four methods put the way from the gaseous precursor to the film too far uphill, by a mean 1.6 to 1.9 eV a molecule (47% to 57% of the mean size). Their spread doesn't show this error, and how it's shared among the steps is unknown.", "A random 75 early fragments were searched again, about three times as hard and from another seed. In rev-vdW-DF2 that found a state over 0.1 eV lower (3% of a mean formation energy) in 6 of them, by at most 0.8 eV. The larger ones among them had had about 50 to 65 starts on PET-MAD, where later ones have 112."], "first_starts_that_became_something_else_on_PET-MAD": {"Ti(cyclo[CCHCHCHCH])Cl2* + H*": 4, "Ti(cyclo[CCCHCHCH])Cl2* + 2 H*": 1, "TiCpCl* + Cl*": 1, "Ti(cyclo[CHCHCHCHCHCl])Cl*": 1}, "formation_energy_eV": {"reaction": "Ti(solid) + 5 CH4(g) + 2 HCl(g) → TiCpCl2* + 8.5 H2(g)", "rev-vdW-DF2": 0.69, "r²SCAN+rVV10": 1.11, "optB88-vdW": 0.48, "RPBE": 2.55, "range": "2.07 eV, 171% of their mean size (0.63 eV without RPBE)", "signs": "agree"}, "in_rev-vdW-DF2": {"bonded": "Ti to 4 Al and 1 Ti; Cl to 1 Al (×2)", "bonds_to_the_slab_Å": {"Ti1–Al(s)": [2.97, 2.98, 3.06, 3.06], "Ti1–Ti(s)": [2.98], "Cl12–Al(s)": [2.3], "Cl13–Al(s)": [2.3]}, "own_bonds_Å": {"Ti1–C2": 2.42, "Ti1–C4": 2.42, "C2–C4": 1.41, "Ti1–C6": 2.38, "C4–C6": 1.42, "Ti1–C8": 2.38, "C6–C8": 1.42, "Ti1–C10": 2.38, "C2–C10": 1.42, "C8–C10": 1.42, "Ti1–Cl12": 2.53, "Ti1–Cl13": 2.53}, "bader_charge_e": -0.75, "bader_charges_e": {"Ti1": 1.32, "C2": -0.1, "C4": -0.11, "C6": -0.18, "C8": -0.16, "C10": -0.18, "Cl12": -0.8, "Cl13": -0.8}, "work_function_eV": {"clean": 4.29, "with_it": 4.14}, "d_band_centre_of_the_bonded_atoms_when_clean_eV": 1.13, "moment_of_the_cell_μB": 0.54, "largest_move_of_a_slab_atom_Å": 0.16, "poses_and_their_eV_above_it_on_the_structures_mesh": [["Ti to 4 Al and 1 Ti; Cl to 1 Al (×2)", 0.0], ["Ti to 4 Al and 1 Ti; Cl to 1 Al (×2)", 0.07]], "structure_Å": "Ti1 0.00 0.00 1.75; C2 -0.75 -0.68 3.95; H3 -1.40 -0.04 4.53; C4 0.66 -0.66 3.98; H5 1.27 0.00 4.58; C6 1.14 -1.63 3.05; H7 2.18 -1.89 2.88; C8 0.01 -2.27 2.47; H9 0.03 -3.08 1.75; C10 -1.16 -1.66 3.00; H11 -2.19 -1.96 2.79; Cl12 -1.69 1.76 2.42; Cl13 1.72 1.73 2.42; Ti(s) 0.00 0.18 -1.23; Al(s) -2.09 -1.20 0.02; Al(s) 2.10 -1.20 0.01; Al(s) -2.06 1.60 0.15; Al(s) 2.08 1.59 0.15"}, "doubts": ["Some of these results are doubtful; see the notes after them."], "notes_on_the_results": {"doubts": ["It has a moment, but r²SCAN+rVV10 would make the whole slab a magnet. So that method ran without spin, and its energy includes rev-vdW-DF2's change with spin, of -0.02 eV.", "It has a moment in RPBE that differs from rev-vdW-DF2's by over 2 μB, so that energy may include the slab's own magnetism."]}, "run_times": ["a search for a fragment's poses with the learned potential PET-MAD (97 atoms): 1,211 s on 16 vCPUs (AMD EPYC).", "relaxations with a learned potential, and not DFT (97 atoms): 26 s on one shared H100.", "rev-vdW-DF2 relaxation of a slab, 5 runs (84 to 97 atoms): 24 to 448 s each on 16 vCPUs (AMD EPYC).", "rev-vdW-DF2 single point on a slab, with a search for lower electronic states, 4 runs (84 to 97 atoms): 22 to 315 s each on 16 vCPUs (AMD EPYC).", "r²SCAN+rVV10 single point on a slab, with a search for lower electronic states, 2 runs (84 to 97 atoms): 122 to 563 s each on 16 vCPUs (AMD EPYC, Intel Xeon).", "optB88-vdW single point on a slab, with a search for lower electronic states, 2 runs (84 to 97 atoms): 37 to 411 s each on 16 vCPUs (AMD EPYC, Intel Xeon).", "RPBE single point on a slab, with a search for lower electronic states, 2 runs (84 to 97 atoms): 27 to 662 s each on 16 vCPUs (AMD EPYC, Intel Xeon).", "rev-vdW-DF2 force constants of an adsorbate by finite differences in the DFT code, 3 runs (97 atoms): 590 to 1,096 s each on 16 vCPUs (AMD EPYC, Intel Xeon)."]}